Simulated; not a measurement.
{"series": "The Σ5 (430)/(100)[001] asymmetric tilt boundary in bcc crystals", "what_changes": "the crystal", "about": "These values are gathered from the members' own records, and the series may have further members that aren't given here. A pair of members is compared in the methods that have both. The methods disagree on it if two put it in opposite orders, each by more than any stated margin, and it's otherwise too close to tell if one is within that margin. Signs are counted likewise. A percentage is null where the mean size is within the margin. Agreement between methods doesn't show that they're right.", "quantities": [{"quantity": "the boundary's energy, in J/m²", "methods_and_checks": ["DFT at 0 K in the DFT code, on the lowest form that a search with potentials found, but for any that was set aside. r²SCAN relaxed it, and PBEsol and RPBE are single points, scaled to their own bulk volumes. The parted faces keep the boundary's repeat, with no larger reconstruction, and may keep part of the boundary. This sort missed its lab check, of clean boundaries in metals. The median of three of our higher-energy boundaries stood for a polycrystal. The energies were measured hot, and ours are at 0 K. Works of separation are unchecked."], "members": [{"member": "Mo", "r²SCAN": 2.156, "PBEsol": 2.11, "RPBE": 1.932}, {"member": "Nb", "note": "The grains are distorted even in their middles (an atom's neighbours lie up to 0.22 Å from their places), so the two boundaries interact. ", "r²SCAN": 1.269, "PBEsol": 1.34, "RPBE": 1.224}, {"member": "Ta", "r²SCAN": 1.603, "PBEsol": 1.605, "RPBE": 1.468}, {"member": "W", "r²SCAN": 2.833, "PBEsol": 2.708, "RPBE": 2.519}], "agreement": {"margin": 0.02, "all methods": {"on_each_member's_sign": {"agree": 4, "disagree": 0}, "on_each_pair's_order": {"agree": 6, "disagree": 0}}, "PBEsol against r²SCAN": {"on_each_member's_sign": {"agree": 4, "disagree": 0}, "on_each_pair's_order": {"agree": 6, "disagree": 0}, "mean_difference": -0.0245, "mean_absolute_difference_as_percent_of_the_mean_size": 3.1, "mean_absolute_difference_in_changes_between_members_as_percent_of_their_mean_size": 12.1}, "RPBE against r²SCAN": {"on_each_member's_sign": {"agree": 4, "disagree": 0}, "on_each_pair's_order": {"agree": 6, "disagree": 0}, "mean_difference": -0.18, "mean_absolute_difference_as_percent_of_the_mean_size": 9.1, "mean_absolute_difference_in_changes_between_members_as_percent_of_their_mean_size": 17.1}}}, {"quantity": "the work of separation, in J/m²", "methods_and_checks": ["DFT at 0 K in the DFT code, on the lowest form that a search with potentials found, but for any that was set aside. r²SCAN relaxed it, and PBEsol and RPBE are single points, scaled to their own bulk volumes. The parted faces keep the boundary's repeat, with no larger reconstruction, and may keep part of the boundary. This sort missed its lab check, of clean boundaries in metals. The median of three of our higher-energy boundaries stood for a polycrystal. The energies were measured hot, and ours are at 0 K. Works of separation are unchecked."], "members": [{"member": "Mo", "r²SCAN": 4.58, "PBEsol": 4.84, "RPBE": 3.93}, {"member": "Nb", "note": "The grains are distorted even in their middles (an atom's neighbours lie up to 0.22 Å from their places), so the two boundaries interact. ", "r²SCAN": 3.56, "PBEsol": 3.79, "RPBE": 3.03}, {"member": "Ta", "r²SCAN": 3.88, "PBEsol": 4.03, "RPBE": 3.31}, {"member": "W", "r²SCAN": 5.29, "PBEsol": 5.45, "RPBE": 4.59}], "agreement": {"margin": 0.04, "all methods": {"on_each_member's_sign": {"agree": 4, "disagree": 0}, "on_each_pair's_order": {"agree": 6, "disagree": 0}}, "PBEsol against r²SCAN": {"on_each_member's_sign": {"agree": 4, "disagree": 0}, "on_each_pair's_order": {"agree": 6, "disagree": 0}, "mean_difference": 0.2, "mean_absolute_difference_as_percent_of_the_mean_size": 4.6, "mean_absolute_difference_in_changes_between_members_as_percent_of_their_mean_size": 6.8}, "RPBE against r²SCAN": {"on_each_member's_sign": {"agree": 4, "disagree": 0}, "on_each_pair's_order": {"agree": 6, "disagree": 0}, "mean_difference": -0.613, "mean_absolute_difference_as_percent_of_the_mean_size": 14.2, "mean_absolute_difference_in_changes_between_members_as_percent_of_their_mean_size": 10.0}}}, {"quantity": "the excess volume, in Å³/Å²", "methods_and_checks": ["DFT at 0 K in the DFT code, on the lowest form that a search with potentials found, but for any that was set aside. r²SCAN relaxed it, and PBEsol and RPBE are single points, scaled to their own bulk volumes. The parted faces keep the boundary's repeat, with no larger reconstruction, and may keep part of the boundary. This sort missed its lab check, of clean boundaries in metals. The median of three of our higher-energy boundaries stood for a polycrystal. The energies were measured hot, and ours are at 0 K. Works of separation are unchecked."], "members": [{"member": "Mo", "r²SCAN": 0.25}, {"member": "Nb", "note": "The grains are distorted even in their middles (an atom's neighbours lie up to 0.22 Å from their places), so the two boundaries interact. ", "r²SCAN": 0.2}, {"member": "Ta", "r²SCAN": 0.23}, {"member": "W", "r²SCAN": 0.32}]}]}